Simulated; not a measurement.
{"formula": "TiRuSi", "space_group": "Pnma", "property": "Seebeck coefficient against doping and temperature", "of": {"carriers": "holes"}, "method": {"name": "Boltzmann equation at a constant relaxation time, on r²SCAN's bands with spin–orbit coupling", "program": "The DFT code and BoltzTraP2 26.3.1", "known_error": "In our tests on six undoped semimetals at 300 K, it had the wrong sign in four, and missed the measured coefficients by 9 to 177 μV/K. In later tests with the DFT code on ScAs and WSi₂, whose bands overlap by over 1 eV, it had the right signs, and missed their small coefficients by up to 7 μV/K. Our only test on a doped crystal whose bands overlap by over 0.1 eV in r²SCAN was Cu₃SbSe₄, which is really a semiconductor, and there it missed measured coefficients by up to 340 μV/K."}, "notes": ["BoltzTraP2 interpolated the bands from 806 k-points that symmetry leaves distinct, and misses further points near the edges by about 2 meV.", "Each mass is that of one parabolic band with as many holes and the same conductivity or Seebeck coefficient. Those are of the holes alone, and count the undoped crystal's own among them.", "The values without an axis are for grains of all orientations side by side.", "While one sign of carrier conducts, the coefficient depends on how the relaxation time changes with energy, and not on its length. The second set of values has scattering in proportion to the density of states, which in doped crystals missed measurements by more, nearly always falling short, and sometimes had the wrong sign. Among undoped semimetals it had the measured sign in CoSi, NbP, NbAs, TaAs and ScAs, but on r²SCAN's bands not in Fe₂VAl.", "Doping only moves the Fermi level in the static crystal's bands, which is crude at 10²¹ per cm³. Phonon drag and polarons are left out, and whether the crystal can be so doped or so heated isn't calculated.", "The remaining notes are on the crystal's structure and ground state.", "The crystal lies 55 meV per atom above another structure of this formula, a measured one (COD 1523929) in space group Ima2.", "A real form can lie above another if it is made at high pressure or temperature. DFT can also misrank two forms, as r²SCAN puts rutile above anatase, and hcp Co above bcc."], "caution": "Some of these results are doubtful; see the notes after them.", "structure": {"cell": {"a": 6.122, "b": 3.973, "c": 7.114}, "sites": [["Ti", "4c", 0.0086, 0.25, 0.1922], ["Ru", "4c", 0.163, 0.25, 0.5559], ["Si", "4c", 0.2775, 0.25, 0.8796]], "relaxed_in": "r²SCAN", "starting_structure": "a calculated one from the Materials Project"}, "values": {"net_doping_per_cm3": [1e+18, 1e+19, 1e+20, 1e+21], "seebeck_coefficient_microvolt_per_K": {"300 K": [-24, -24, -23, 9], "600 K": [-30, -30, -26, 16], "900 K": [-22, -22, -19, 12]}, "seebeck_coefficient_with_scattering_by_density_of_states_microvolt_per_K": {"300 K": [6, 6, 6, 18], "600 K": [12, 12, 12, 13], "900 K": [7, 7, 7, 6]}, "seebeck_coefficient_by_axis_microvolt_per_K": {"a": {"300 K": [-57, -57, -55, -13], "600 K": [-85, -85, -81, -20], "900 K": [-76, -76, -73, -34]}, "b": {"300 K": [-10, -10, -8, 12], "600 K": [-8, -8, -5, 23], "900 K": [10, 10, 12, 37]}, "c": {"300 K": [-19, -19, -20, 15], "600 K": [-17, -17, -13, 26], "900 K": [-16, -15, -13, 13]}}, "conductivity_over_relaxation_time_1e18_per_ohm_m_s": {"300 K": [37, 37, 36, 32], "600 K": [42, 42, 41, 40], "900 K": [50, 50, 50, 50]}, "conductivity_over_relaxation_time_by_axis_1e18_per_ohm_m_s": {"a": {"300 K": [24, 24, 23, 16], "600 K": [30, 30, 29, 24], "900 K": [39, 39, 38, 34]}, "b": {"300 K": [41, 41, 41, 42], "600 K": [46, 46, 46, 48], "900 K": [54, 54, 54, 56]}, "c": {"300 K": [45, 45, 44, 39], "600 K": [49, 49, 49, 50], "900 K": [58, 58, 58, 59]}}, "undoped_seebeck_coefficient_microvolt_per_K": {"300 K": -24, "600 K": -30, "900 K": -22}, "undoped_seebeck_coefficient_with_scattering_by_density_of_states_microvolt_per_K": {"300 K": 6, "600 K": 12, "900 K": 7}, "undoped_seebeck_coefficient_by_axis_microvolt_per_K": {"a": {"300 K": -57, "600 K": -85, "900 K": -76}, "b": {"300 K": -10, "600 K": -8, "900 K": 10}, "c": {"300 K": -19, "600 K": -17, "900 K": -16}}, "undoped_conductivity_over_relaxation_time_1e18_per_ohm_m_s": {"300 K": 37, "600 K": 42, "900 K": 50}, "undoped_conductivity_over_relaxation_time_by_axis_1e18_per_ohm_m_s": {"a": {"300 K": 24, "600 K": 30, "900 K": 39}, "b": {"300 K": 42, "600 K": 46, "900 K": 54}, "c": {"300 K": 45, "600 K": 49, "900 K": 58}}, "undoped_carriers_of_each_sign_per_cm3": {"300 K": 6.2e+20, "600 K": 8.2e+20, "900 K": 1.2e+21}, "fermi_level_below_the_valence_band_top_eV": {"300 K": [0.2, 0.2, 0.21, 0.28], "600 K": [0.21, 0.21, 0.22, 0.28], "900 K": [0.22, 0.22, 0.23, 0.28]}, "conductivity_mass_in_electron_masses": {"300 K": [0.77, 0.77, 0.81, 1.2], "600 K": [0.95, 0.95, 0.97, 1.2], "900 K": [1.2, 1.2, 1.2, 1.3]}, "seebeck_mass_in_electron_masses": {"300 K": [0.59, 0.59, 0.58, 1.2], "600 K": [1.1, 1.1, 1.1, 1.5], "900 K": [1.5, 1.5, 1.5, 1.8]}, "highest_power_factor_over_relaxation_time_1e10_W_per_m_K2_s": {"300 K": 0.27, "600 K": 1.0, "900 K": 0.69}, "doping_at_that_power_factor_per_cm3": {"300 K": 1e+21, "600 K": 1e+21, "900 K": 1e+21}, "seebeck_coefficient_at_that_power_factor_microvolt_per_K": {"300 K": 9, "600 K": 16, "900 K": 12}, "overlap_of_these_bands_eV": 0.32}, "ground_state": {"method": "r²SCAN", "program": "dft", "energy_above_hull_meV_per_atom": 55, "magnetic_order": "none"}, "notes_on_the_results": {"notes": ["The undoped crystal's own electrons and holes change the coefficient by 10 μV/K or more up to 10²¹ per cm³ at 300 K, up to 10²¹ at 600 K and up to 10²¹ at 900 K, and the second set's often at heavier doping and lower temperature too. Those values, of which some even have their sign reversed, hang on the overlap, and on giving electrons and holes the same relaxation time. HSE06 gives these bands no gap.", "The bands have an overlap of 0.32 eV, against an overlap of 0.33 eV without spin–orbit coupling. A narrow gap or an overlap can change much with the method, and these results with it.", "Within 0.3 eV of their top, the valence bands have maxima at a point near k = (0, 0, 0.13) (2 valleys) and at the zone-boundary point k = (0.5, 0, 0) (one valley, 0.24 eV lower). Here k is in the reciprocal axes of the conventional cell. Valleys with a barrier of under 15 meV between them count as one.", "If the real crystal has a gap, even HSE06 may leave it too narrow or closed, since the structure was relaxed without one, which can move the bonds that set it.", "The undoped values hang on the overlap, and the coefficient above all on the assumption that electrons and holes have the same relaxation time. At 300, 600 and 900 K the two sets disagree even in its sign, so the bands alone don't settle it.", "The highest power factor is sought among the dopings of 10¹⁷ to 10²¹ per cm³ that give the coefficient the carriers' own sign, and leave the Fermi level within 0.5 eV of the overlap. At 300, 600 and 900 K it is still rising at one of those limits. At 300, 600 and 900 K its coefficient is under 100 μV/K in size, so the carriers' own conduction of heat would leave a poor thermoelectric."]}, "run_times": {"this_property": ["r²SCAN+SOC single point with band energies, 5 runs (12 atoms, 320 k-points): from 28 s (bands at 52 k-points) to 59 s (bands at 252 k-points) on 16 vCPUs (AMD EPYC), summing to 3.6 min.", "BoltzTraP2, band interpolation and Boltzmann transport (12 atoms, 16 bands, 806 irreducible k-points): 27 s on 4 vCPUs (Intel Xeon).", "BoltzTraP2, band interpolation and search for valleys (12 atoms, 16 bands, 806 irreducible k-points): 21 s on 4 vCPUs (Intel Xeon).", "Together these used 61 vCPU-minutes."]}}